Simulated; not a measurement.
{"property": "how strain changes a point defect's energies", "host": "bcc W", "formula": "W", "defect": "Nb on a site of W", "symbol": "Nb_W", "method": "Plane-wave PAW DFT, in a supercell of 128 sites with 6×6×6 k-points, Methfessel–Paxton smearing of 0.2 eV and the defect's own symmetry, at 0 K and without vibrations, dispersion or spin–orbit coupling. It started on that site and was rattled and relaxed, and no other site was searched. PBEsol relaxed the atoms to 0.005 eV/Å without strain, and to 0.01 at each strain of the series. r²SCAN and RPBE each moved the atoms again, without strain. Each method has its own lattice and elastic constants, and its cutoff's middle is 390 eV in PBEsol, 450 eV in r²SCAN and 390 eV in RPBE. Each relaxed cell was searched for lower electronic states of that symmetry. A strained one starts from the unstrained structure and magnetic order, so another form may come lower under strain. Dipoles come from the stress less the perfect supercell's, averaged over the defect's own symmetry.", "known_error": "On about 4×4×4 k-points the main method (PBEsol, or RPBE in Fe, Co and Ni) missed 63 measured volumes of solutes and vacancies in elemental metals by just over 25% of their mean size on average, with every clear sign right, which narrowly fails a mark that was set beforehand. It was worst in iron and for both vacancies that were checked, whose contractions came out about twice the measured ones. No compound was checked. The series' departures from straight lines depend on the k-mesh, and are unsure.", "definitions": "Strain and stress are positive in tension. The conventional cell's a lies along x and its b in the plane of x and y, and tensors are listed as xx, yy, zz, yz, xz and xy. The elastic dipole is minus the formation energy's slope in the strain, with the atoms' chemical potentials fixed. The relaxation volume is that energy's slope in the pressure, where 1 Å³ is 6.24 meV/GPa. It's the crystal's change of volume at a fixed number of sites. An atom's listed neighbours are only its nearest, and may leave out bonds that are over about a tenth longer. Under biaxial strain the crystal is a film on the named plane with a free face, and under uniaxial stress a bar along the named direction with free sides, both by linear elasticity.", "notes": [], "host_crystal": {"space_group": "Im-3m", "a_b_c_Å": {"PBEsol": [3.154, 3.154, 3.154], "r²SCAN": [3.169, 3.169, 3.169], "RPBE": [3.197, 3.197, 3.197]}, "volume_per_atom_Å3": {"PBEsol": 15.69, "r²SCAN": 15.91, "RPBE": 16.34}, "bulk_modulus_GPa": {"PBEsol": 322, "r²SCAN": 319, "RPBE": 293}, "elastic_constants_in_PBEsol_GPa": {"C11": 549, "C12": 209, "C44": 149}}, "structure_in_PBEsol": {"point_group_within_0.04_Å": "m-3m", "in_words": "One Nb has 8 W at 2.75 Å, and lies on a site of W, which in the perfect crystal has 8 neighbours at a mean 2.73 Å.", "nearest_atoms_Å": ["Nb 0.00 0.00 0.00", "W 1.58 1.58 -1.58", "W -1.58 -1.58 1.58", "W -1.58 -1.58 -1.58", "W -1.58 1.58 -1.58", "W 1.58 1.58 1.58", "W 1.58 -1.58 -1.58", "W 1.58 -1.58 1.58", "W -1.58 1.58 1.58"]}, "Bader_charges_and_volumes_in_PBEsol": "Nb +0.71 e and 13.4 Å³", "elastic_dipole_eV": {"PBEsol": [3.0, 3.0, 3.0, 0.0, 0.0, 0.0], "r²SCAN": [3.3, 3.3, 3.3, 0.0, 0.0, 0.0], "RPBE": [3.0, 3.0, 3.0, 0.0, 0.0, 0.0]}, "relaxation_volume_Å3": {"PBEsol": 1.5, "r²SCAN": 1.6, "RPBE": 1.6}, "slopes_of_the_formation_energy": {"meV_per_%_of_biaxial_strain": {"(1 1 0)": {"PBEsol": -35, "r²SCAN": -39, "RPBE": -35}}, "meV_per_%_of_strain_under_uniaxial_stress": {"[1 0 0]": {"PBEsol": -13, "r²SCAN": -15, "RPBE": -13}}}, "agreement_of_the_methods": "Each of the defect's volumes and slopes has 3 methods. Of the 3 that aren't close to zero, they agree on every sign, and their range is a median 11% of the largest size.", "series_in_PBEsol": {"hydrostatic_pressure": {"volume_change_%": [-1.5, 0.0, 1.5], "pressure_GPa": [5.0, 0.0, -4.67], "defect": {"change_in_formation_energy_meV": [44, 0, -45], "mean_distance_from_Nb_to_its_8_nearest_W_Å": [2.73, 2.745, 2.76]}}, "biaxial_strain_on_(1 1 0)": {"strain_%": [-2.0, -1.0, 0.0, 1.0, 2.0], "stress_GPa": [-12.59, -5.97, 0.0, 5.35, 10.14], "volume_change_per_unit_strain": 1.17, "defect": {"change_in_formation_energy_meV": [65, 34, 0, -37, -75], "mean_distance_from_Nb_to_its_8_nearest_W_Å": [2.722, 2.733, 2.745, 2.756, 2.768]}}, "uniaxial_stress_along_[1 0 0]": {"strain_%": [-1.0, 0.0, 1.0], "stress_GPa": [-4.45, 0.0, 4.21], "volume_change_per_unit_strain": 0.45, "defect": {"change_in_formation_energy_meV": [14, 0, -12], "mean_distance_from_Nb_to_its_8_nearest_W_Å": [2.74, 2.745, 2.749]}}}, "run_times": ["PBEsol relaxation, in the DFT code (128 atoms): 92 s on 32 vCPUs (AMD EPYC 9755).", "PBEsol relaxation and search for lower states of the perfect supercell, in the DFT code (128 atoms): 66 s on 32 vCPUs (AMD EPYC).", "PBEsol relaxation and search for lower states, in the DFT code (128 atoms): 640 s on 32 vCPUs (AMD EPYC 9755).", "PBEsol relaxations and searches for lower states under strain of the perfect supercell, in the DFT code, 3 runs (128 atoms): 230 to 774 s each on 32 vCPUs (AMD EPYC).", "PBEsol relaxations and searches for lower states under strain, in the DFT code, 3 runs (128 atoms): 1,477 to 3,372 s each on 32 vCPUs (AMD EPYC, AMD EPYC 9755, Intel Xeon).", "PBEsol relaxations and searches for lower states under strain, in the DFT code, in which at least one calculation stopped for want of memory (128 atoms): 723 s on 32 vCPUs (AMD EPYC).", "r²SCAN relaxation and search for lower states of the perfect supercell, in the DFT code (128 atoms): 96 s on 32 vCPUs (AMD EPYC).", "r²SCAN relaxation and search for lower states, in the DFT code (128 atoms): 851 s on 32 vCPUs (Intel Xeon).", "RPBE relaxation and search for lower states of the perfect supercell, in the DFT code (128 atoms): 68 s on 32 vCPUs (AMD EPYC).", "RPBE relaxation and search for lower states, in the DFT code (128 atoms): 419 s on 32 vCPUs (AMD EPYC)."]}